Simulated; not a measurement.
{"formula": "YbNi4Au", "space_group": "F-43m", "property": "relaxed structure and formation energy", "method": {"name": "r²SCAN", "program": "our DFT code", "known_error": "On magnetic metals in our tests, it missed measured formation enthalpies by 0.08 eV per atom and volumes by 2% on average."}, "notes": ["A learned potential took the relaxation's first steps, and DFT finished it. No distortion of lower symmetry was looked for, except any that an order of spins or orbitals brings, so the crystal may be unstable against one.", "The values with spin–orbit coupling rest on a further run, with no atom moved and the spins started along c. All the others leave it out. In our tests on six compounds, our DFT code and VASP differed by 0.01 eV per atom on average in the coupling's effect on the formation energy.", "The hull is built from a list of measured and predicted phases of these elements, in the same method. Most of those were relaxed by a learned potential and then loosely by DFT, which in a few left the potential's cell as it was.", "In our tests the cohesive energies of 22 transition metals missed by 0.4 eV per atom on average, and a compound carries its elements' errors in proportion.", "The states at the Fermi level are averaged over about 0.1 eV.", "The formation energy is relative to fcc Yb, ferromagnetic fcc Ni and fcc Au.", "Our list of phases has no other structure of this formula, so none was compared.", "r²SCAN binds trivalent Yb too weakly, by about 0.6 eV for each Yb atom beyond its usual error, and divalent YbCl₂ by 0.4, in our tests against measurement. It also puts Yb's filled 4f levels too high, which narrows the gap of a compound of divalent Yb or closes it.", "r²SCAN can give a metal moments that are too large, or that the real one lacks, and can choose the wrong order."], "caution": "Some of these results are doubtful; see the notes after them.", "structure": {"cell": {"a": 6.89}, "sites": [["Yb", "4a", 0, 0, 0], ["Ni", "16e", 0.6244, 0.6244, 0.6244], ["Au", "4c", 0.25, 0.25, 0.25]], "relaxed_in": "r²SCAN", "before_relaxation": {"source": "a calculated one from the Materials Project", "space_group": "F-43m", "cell": {"a": 6.892}, "sites": [["Yb", "4a", 0, 0, 0], ["Ni", "16e", 0.625, 0.625, 0.625], ["Au", "4c", 0.25, 0.25, 0.25]]}}, "values": {"formation_energy_eV_per_atom": -0.25, "energy_above_hull_meV_per_atom": 67, "cohesive_energy_eV_per_atom": 4.26, "band_gap_eV": 0.0, "states_at_fermi_level_per_eV_per_atom": 1.56, "unenhanced_sommerfeld_coefficient_mJ_per_K2_per_mol_of_atoms": 3.67, "density_g_per_cm3": 12.28, "volume_Å3_per_atom": 13.63, "magnetic_order": "ferromagnetic", "kind_of_order_is_decided_in_this_method": false, "net_moment_μB_per_formula_unit": 2.26, "formation_energy_with_spin_orbit_eV_per_atom": -0.276, "band_gap_with_spin_orbit_eV": 0.0, "states_at_fermi_level_with_spin_orbit_per_eV_per_atom": 1.98, "dimensions_of_bonding": 3, "is_polar": false, "nearest_neighbours_Å": {"Ni–Ni": 2.42, "Ni–Au": 2.86, "Yb–Ni": 2.86}, "neighbours": {"Yb": "12 Ni at 2.86 Å and 4 Au at 2.98 Å", "Ni": "6 Ni (3 at 2.42 and 3 at 2.45 Å), 3 Au at 2.86 Å and 3 Yb at 2.86 Å [icosahedron]", "Au": "12 Ni at 2.86 Å and 4 Yb at 2.98 Å"}, "lowest_mixture_of_other_formulas": [{"formula": "Ni", "share_of_atoms": 0.458}, {"formula": "Yb3Au4", "space_group": "R-3", "share_of_atoms": 0.292, "formation_energy_eV_per_atom": -0.911, "structure_is_by_analogy": true}, {"formula": "YbNi5", "space_group": "P6/mmm", "share_of_atoms": 0.25, "formation_energy_eV_per_atom": -0.203}], "energy_above_that_mixture_meV_per_atom": 67}, "notes_on_the_results": {"notes": ["The relaxed crystal is itself among the listed phases, one from the Materials Project, and the Materials Project or the COD lists a sample in its space group.", "The magnetic order is undecided, since the lowest states are too close to rank with confidence.", "Spin–orbit coupling's change in the states at the Fermi level is so large that it may come from a sharp peak in the density of states, and is then unreliable."]}, "run_times": {"relaxation_and_ground_state": ["Our DFT code, r²SCAN single point, 14 runs: from 27 s (6 atoms, 5×5×5 k-mesh, spin-polarised) to 6.5 min (6 atoms, 8×8×8 k-mesh, spin-polarised, light settings) on 4 vCPUs, summing to 37 min.", "Our DFT code, r²SCAN single point, 3 runs (12 atoms, 256 k-points, spin-polarised, light settings): 78 s to 4.5 min each on 16 vCPUs (AMD EPYC), summing to 8.9 min.", "Our DFT code, r²SCAN relaxation (6 atoms, 8×8×8 k-mesh, spin-polarised, 4 steps): 1.7 min on 4 vCPUs (AMD EPYC).", "Our DFT code, r²SCAN single point with band energies (6 atoms, 10×10×10 k-mesh, bands at 108 k-points, spin-polarised): 99 s on 4 vCPUs (AMD EPYC).", "Our DFT code, r²SCAN single point with density of states (6 atoms, 6×6×6 k-mesh, 12×12×12 k-mesh for the density of states, spin-polarised): 44 s on 4 vCPUs (AMD EPYC).", "Our DFT code, r²SCAN+SOC single point with density of states (6 atoms, 6×6×6 k-mesh, 12×12×12 k-mesh for the density of states): 2.9 min on 16 vCPUs (AMD EPYC).", "Together these used 5.9 vCPU-hours."]}}